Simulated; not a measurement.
{"formula": "AsTeSe3", "space_group": "P2_1/m", "property": "Seebeck coefficient against doping and temperature", "of": {"carriers": "holes"}, "method": {"name": "Boltzmann equation at a constant relaxation time, on r²SCAN's bands with spin–orbit coupling and without rVV10", "program": "The DFT code and BoltzTraP2 26.3.1", "known_error": "In our tests on six undoped semimetals at 300 K, it had the wrong sign in four, and missed the measured coefficients by 9 to 177 μV/K. In later tests with the DFT code on ScAs and WSi₂, whose bands overlap by over 1 eV, it had the right signs, and missed their small coefficients by up to 7 μV/K. Our only test on a doped crystal whose bands overlap by over 0.1 eV in r²SCAN was Cu₃SbSe₄, which is really a semiconductor, and there it missed measured coefficients by up to 340 μV/K. Our checks add no k-points between the lines that a note describes, so a value can occasionally be off by several times what they show, above all where many bands cross near an edge, as in a supercell."}, "notes": ["Each mass is that of one parabolic band with as many holes and the same conductivity or Seebeck coefficient. Those are of the holes alone, and count the undoped crystal's own among them.", "The values without an axis are for grains of all orientations side by side. In so low a symmetry the axes are the conductivity's principal ones, which are found anew at each doping and temperature.", "While one sign of carrier conducts, the coefficient depends on how the relaxation time changes with energy, and not on its length. The second set of values has scattering in proportion to the density of states, which in doped crystals missed measurements by more, nearly always falling short, and sometimes had the wrong sign. Among undoped semimetals it had the measured sign in CoSi, NbP, NbAs, TaAs and ScAs, but on r²SCAN's bands not in Fe₂VAl.", "The highest power factor is sought among the dopings of 10¹⁷ to 10²¹ per cm³ that give the coefficient the carriers' own sign, and leave the Fermi level within 0.5 eV of the overlap.", "Doping only moves the Fermi level in the static crystal's bands, which is crude at 10²¹ per cm³. Phonon drag and polarons are left out, and whether the crystal can be so doped or so heated isn't calculated."], "caution": "Some of these results are doubtful; see the notes after them.", "structure": {"cell": {"a": 7.44, "b": 3.771, "c": 9.359, "beta": 90.07}, "sites": [["As", "2e", 0.0548, 0.25, 0.1927], ["Te", "2e", 0.4418, 0.25, 0.8095], ["Se", "2e", 0.0387, 0.25, 0.648], ["Se", "2e", 0.3959, 0.25, 0.3438], ["Se", "2e", 0.7775, 0.25, 0.0265]], "relaxed_in": "r²SCAN+rVV10", "starting_structure": "a calculated one from the Alexandria database"}, "values": {"net_doping_per_cm3": [1e+18, 1e+19, 1e+20, 1e+21], "seebeck_coefficient_microvolt_per_K": {"300 K": [2, 2, 1, 0], "600 K": [2, 2, 2, 0], "900 K": [2, 2, 2, 0]}, "seebeck_coefficient_with_scattering_by_density_of_states_microvolt_per_K": {"300 K": [3, 2, 0, -6], "600 K": [10, 10, 7, -11], "900 K": [11, 11, 9, -12]}, "seebeck_coefficient_by_axis_microvolt_per_K": {"best conducting": {"300 K": [5, 5, 4, 2], "600 K": [5, 5, 5, 4], "900 K": [4, 4, 4, 2]}, "second": {"300 K": [-2, -2, -3, -5], "600 K": [-2, -2, -3, -9], "900 K": [0, 0, -1, -8]}, "third": {"300 K": [-2, -2, -1, 8], "600 K": [-4, -3, -1, 20], "900 K": [4, 4, 7, 37]}}, "conductivity_over_relaxation_time_1e18_per_ohm_m_s": {"300 K": [88, 88, 88, 88], "600 K": [87, 87, 87, 88], "900 K": [87, 87, 87, 87]}, "conductivity_over_relaxation_time_by_axis_1e18_per_ohm_m_s": {"best conducting": {"300 K": [160, 160, 160, 170], "600 K": [160, 160, 160, 160], "900 K": [160, 160, 160, 160]}, "second": {"300 K": [99, 99, 99, 90], "600 K": [96, 96, 96, 90], "900 K": [93, 93, 93, 90]}, "third": {"300 K": [8.7, 8.7, 8.7, 9.2], "600 K": [9.1, 9.1, 9.1, 9.6], "900 K": [9.7, 9.7, 9.7, 10]}}, "undoped_seebeck_coefficient_microvolt_per_K": {"300 K": 2, "600 K": 2, "900 K": 2}, "undoped_seebeck_coefficient_with_scattering_by_density_of_states_microvolt_per_K": {"300 K": 3, "600 K": 10, "900 K": 11}, "undoped_seebeck_coefficient_by_axis_microvolt_per_K": {"best conducting": {"300 K": 5, "600 K": 5, "900 K": 4}, "second": {"300 K": -2, "600 K": -2, "900 K": 0}, "third": {"300 K": -2, "600 K": -4, "900 K": 4}}, "undoped_conductivity_over_relaxation_time_1e18_per_ohm_m_s": {"300 K": 88, "600 K": 87, "900 K": 87}, "undoped_conductivity_over_relaxation_time_by_axis_1e18_per_ohm_m_s": {"best conducting": {"300 K": 160, "600 K": 160, "900 K": 160}, "second": {"300 K": 99, "600 K": 96, "900 K": 93}, "third": {"300 K": 8.7, "600 K": 9.1, "900 K": 9.7}}, "undoped_carriers_of_each_sign_per_cm3": {"300 K": 1.3e+21, "600 K": 1.3e+21, "900 K": 1.4e+21}, "fermi_level_below_the_valence_band_top_eV": {"300 K": [0.64, 0.64, 0.66, 0.77], "600 K": [0.64, 0.65, 0.66, 0.77], "900 K": [0.65, 0.65, 0.66, 0.76]}, "conductivity_mass_in_electron_masses": {"300 K": [0.63, 0.63, 0.64, 0.73], "600 K": [0.64, 0.64, 0.65, 0.75], "900 K": [0.67, 0.67, 0.68, 0.79]}, "seebeck_mass_in_electron_masses": {"300 K": [0.29, 0.29, 0.29, 0.39], "600 K": [0.34, 0.34, 0.34, 0.36], "900 K": [0.37, 0.37, 0.37, 0.37]}, "highest_power_factor_over_relaxation_time_1e10_W_per_m_K2_s": {"300 K": null, "600 K": null, "900 K": null}, "doping_at_that_power_factor_per_cm3": {"300 K": null, "600 K": null, "900 K": null}, "seebeck_coefficient_at_that_power_factor_microvolt_per_K": {"300 K": null, "600 K": null, "900 K": null}, "overlap_of_these_bands_eV": 1.02}, "ground_state": {"method": "r²SCAN+rVV10", "program": "dft", "energy_above_hull_meV_per_atom": 87, "magnetic_order": "none"}, "notes_on_the_results": {"notes": ["The undoped crystal's own electrons and holes change the coefficient by 10 μV/K or more up to 10²¹ per cm³ at 300 K, up to 10²¹ at 600 K and up to 10²¹ at 900 K, and the second set's often at heavier doping and lower temperature too. Those values hang on the overlap, and on giving electrons and holes the same relaxation time. r²SCAN can close a real gap. HSE06 gives these bands no gap.", "The bands have an overlap of 1.02 eV, against an overlap of 1.07 eV without spin–orbit coupling. A narrow gap or an overlap can change much with the method, and these results with it.", "Within 0.3 eV of their top, the valence bands have maxima at the zone-boundary point k = (0.5, 0, 0) (one valley). Here k is in the reciprocal axes of the conventional cell. Valleys with a barrier of under 15 meV between them count as one. Where two bands cross, the interpolation can make the crossing look like a valley.", "The sums count the calculated bands' states within 1.2 eV of the band edges, with BoltzTraP2's limit on the Fermi function's argument (fd._FD_XMAX) set to 60. For the second set, our script finds the mean squared velocity at each energy in bins of 0.005 meV, on up to eight randomly shifted k-meshes.", "BoltzTraP2 interpolated the bands from 2,852 k-points that symmetry leaves distinct, and misses further points in and around the overlap by about 1 meV. The crystal's lattice planes lie up to 9.4 Å apart, so each k-point near a band edge was put on a line of 12 across the zone, at right angles to those planes. As a check, the sums were repeated with lines of half as many, and with a Fourier series that is smoother from one line to the next, and on a coarser mesh of the interpolated bands, each time with other random shifts. That changes the given tables of Seebeck coefficients and conductivities by 2% or less, with a coefficient's size taken as at least 86 μV/K and at most 500. Any that it changes by over 5%, or doesn't give, is null, as is an axis's coefficient wherever its conductivity is. So is any mass or power factor that rests on one, or itself changes by over 10%, or whose best doping isn't settled.", "If the real crystal has a gap, even HSE06 may leave it too narrow or closed, since the structure was relaxed without one, which can move the bonds that set it.", "The undoped values hang on the overlap, and the coefficient above all on the assumption that electrons and holes have the same relaxation time."]}, "run_times": {"this_property": ["r²SCAN single point (10 atoms, 36 k-points): 10 s on 4 vCPUs (AMD EPYC).", "r²SCAN single point (10 atoms, 336 k-points): 14 s on 16 vCPUs (AMD EPYC).", "r²SCAN single point with band energies (10 atoms, 168 k-points, bands at 253 k-points): 18 s on 16 vCPUs (AMD EPYC).", "r²SCAN+SOC single point with band energies, 7 runs (10 atoms, 192 k-points): from 34 s (bands at 46 k-points) to 69 s (bands at 140 k-points) on 16 vCPUs (AMD EPYC), summing to 6.8 min.", "r²SCAN+SOC single point with band energies, 9 runs (10 atoms, 192 k-points): from 1.7 min (bands at 227 k-points) to 4.0 min (bands at 226 k-points) on 16 vCPUs (Intel Xeon), summing to 25 min.", "BoltzTraP2, band interpolation and Boltzmann transport, 2 runs (10 atoms, 12 bands, 2,852 irreducible k-points): 1.8 to 2.5 min each on 16 vCPUs.", "BoltzTraP2, band interpolation and Boltzmann transport, 2 runs (10 atoms, 12 bands): 85 s (2,852 irreducible k-points) and 2.0 min (2,270 irreducible k-points) on 4 vCPUs (AMD EPYC).", "BoltzTraP2, band interpolation and search for valleys (10 atoms, 12 bands, 819 irreducible k-points): 23 s on 4 vCPUs (AMD EPYC).", "Together these used 10 vCPU-hours."]}}